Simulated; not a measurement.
{"formula": "LaPdZnGe2", "space_group": "I-4m2", "property": "electric field gradients and quadrupole couplings", "method": {"name": "r²SCAN", "program": "our DFT code", "known_error": "In our tests on 74 crystals, 83 quadrupole couplings of various elements lay typically 10% from the measured ones, and within 25% four times in five, though small ones can be far off."}, "notes": ["The gradients are for atoms at rest. Vzz is the tensor's principal value of largest size. A coupling is the size of eQVzz/h, for the isotope's tabulated quadrupole moment Q (Stone, IAEA, INDC(NDS)-0833, 2021).", "The gradient at Pd is what is left of large parts that cancel. In our repeats of gradients over 0.3 × 10²¹ V/m² that passed our other checks, our DFT code's and VASP's sizes differed by over a quarter at 3 of 36 sites of Pd and 12 of 55 of Pt."], "caution": "Some of these results are doubtful; see the notes after them.", "values": {"sites": {"La": {"Vzz_1e21_V_per_m2": 1.74, "asymmetry": 0.0, "Vzz_axis": "along c", "isotope": "139La", "quadrupole_coupling_size_MHz": 8.68, "highest_NQR_line_MHz": 1.86}, "Pd": {"Vzz_1e21_V_per_m2": -2.83, "asymmetry": 0.0, "isotope": "105Pd", "quadrupole_coupling_size_MHz": 45.2, "highest_NQR_line_MHz": 13.6}, "Zn": {"Vzz_1e21_V_per_m2": -1.91, "asymmetry": 0.0, "isotope": "67Zn", "quadrupole_coupling_size_MHz": 5.64, "highest_NQR_line_MHz": 1.69}, "Ge": {"Vzz_1e21_V_per_m2": 7.21, "asymmetry": 0.41, "isotope": "73Ge", "quadrupole_coupling_size_MHz": 34.2, "highest_NQR_line_MHz": 5.62}}}, "structure": {"cell": {"a": 4.264, "c": 10.636}, "sites": [["La", "2a", 0, 0, 0], ["Pd", "2c", 0, 0.5, 0.25], ["Zn", "2d", 0, 0.5, 0.75], ["Ge", "4e", 0, 0, 0.3814]], "relaxed_in": "r²SCAN", "starting_structure": "a calculated one from the Alexandria database"}, "ground_state": {"method": "r²SCAN", "program": "our DFT code", "energy_above_hull_meV_per_atom": 0, "magnetic_order": "none"}, "notes_on_the_results": {"notes": ["At Pd, Zn and Ge, a coarser mesh of k-points may change the gradient by up to a quarter, or by 0.04 × 10²¹ V/m² where it is small."]}, "run_times": {"this_property": ["Our DFT code, r²SCAN single point with electric field gradients, 2 runs (5 atoms): 28 s (1,944 k-points) and 47 s (4,000 k-points) on 4 vCPUs (AMD EPYC)."]}}